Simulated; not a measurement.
{"formula": "Hf4CuAlN2", "space_group": "P-6m2", "property": "orbital make-up of the electronic states", "method": {"name": "r²SCAN, with Löwdin's projections of the states", "program": "our DFT code", "known_error": "In our tests on 61 crystals, our DFT code and VASP agreed within 0.05 eV on a centre and 1 point on a share nine times in ten, but another choice of orbitals often changes a share by 10 to 60% of itself, and typically moves a centre by 0.1 eV, or by 0.3 for an early metal's d and 0.7 for a metal's p."}, "notes": ["Our DFT code projects the states on free atoms' orbitals, made orthogonal by Löwdin's method, and our own script averages over energy, so counts and shares are approximate.", "A shell's centre is the mean energy of the middle 80% of its filled states, over all its element's atoms, and its marks are the means around their 10% and 90% points. Its count includes its share of the bonds, so a formally empty shell has one too.", "What a shell has below the lowest energy that is counted, as in the 2s bands of N, O and F, is left out, so its count can be short.", "Energies are from the Fermi level, and states are counted down to −12 eV. A shell may have gaps between its marks, so its centre is a mean and needn't be a level. Weight in a distant band can pull a mark far out, and the centre too.", "Densities of states are of both spins, and are converged to about 5%, except beside narrow peaks and in dips. Those at the Fermi level are averaged over about 0.1 eV, so beside a steep edge they take in its tail.", "The rest of the states lies in shells that aren't named, such as most elements' outer s, or in no orbital, as between the atoms. Most metals' empty p shells aren't projected on, so their neighbours' counts and shares take in part of that weight.", "These states are calculated without spin–orbit coupling, which would split Hf 5d."], "structure": {"cell": {"a": 3.192, "c": 13.839}, "sites": [["Hf", "2g", 0, 0, 0.335], ["Hf", "2h", "1/3", "2/3", 0.1504], ["Cu", "1a", 0, 0, 0], ["Al", "1d", "1/3", "2/3", 0.5], ["N", "2i", "2/3", "1/3", 0.2414]], "relaxed_in": "r²SCAN", "starting_structure": "a calculated one from the Open Quantum Materials Database"}, "values": {"filled_shells": {"Hf 5d": {"electrons_per_atom": 2.8, "centre_eV": -2.75, "lower_mark_eV": -6.3, "upper_mark_eV": -0.3}, "Cu 3d": {"electrons_per_atom": 9.6, "centre_eV": -3.1, "lower_mark_eV": -3.5, "upper_mark_eV": -2.3}, "Al 3p": {"electrons_per_atom": 2.2, "centre_eV": -2.6, "lower_mark_eV": -6.3, "upper_mark_eV": -0.9}, "N 2p": {"electrons_per_atom": 4.0, "centre_eV": -5.58, "lower_mark_eV": -6.9, "upper_mark_eV": -3.9}}, "states_at_the_fermi_level_per_eV_per_atom": 0.39, "mean_states_per_eV_per_atom_in_ranges_from_the_fermi_level": {"−1.5 to 0 eV": 0.56, "−0.3 to 0 eV": 0.63, "0 to 0.3 eV": 0.28, "0 to 1.5 eV": 0.34}, "shares_at_the_fermi_level_percent": {"Hf 5d": 71, "N 2p": 5, "Cu 3d": 4, "Al 3p": 4, "the rest": 16}, "states_at_the_fermi_level_per_eV_per_atom_of_its_element": {"Hf 5d": 0.55, "Cu 3d": 0.12, "Al 3p": 0.11, "N 2p": 0.083}}, "ground_state": {"method": "r²SCAN", "program": "our DFT code", "energy_above_hull_meV_per_atom": 124, "magnetic_order": "none"}, "notes_on_the_results": {"notes": ["Within 1.5 eV of the Fermi level the density of states, per eV and atom and averaged over about 0.1 eV, is highest (0.86) at −1.30 eV. It stays above half of that from −1.78 to −1.07 eV, which reaches beyond those 1.5 eV. Within 1.5 eV of the Fermi level it is lowest (0.19) at +0.65 eV."]}, "run_times": {"this_property": ["Our DFT code, r²SCAN single point with density of states (8 atoms, 507 k-points, 2,880-point k-mesh for the density of states): 2.1 min on 4 vCPUs (Intel Xeon)."]}}